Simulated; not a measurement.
{"formula": "Ba3TiO5", "space_group": "I4/mcm", "property": "surface energy and band edges", "of": {"face": "(1 0 0)", "termination": "Ba, with 2 O at 1.32 Å beneath it as cut"}, "method": {"name": "r²SCAN on a slab, with HSE06 for the band edges that are marked so", "program": "dft", "known_error": "In our tests on ten faces, ionisation energies were on average 0.4 eV off in HSE06 and 0.8 in r²SCAN, and up to 1.1 and 1.7 too low (MgO), and seven faces' affinities 0.3 and 0.4 eV off on average, and up to 0.9 and 1.2; the surface energy is untested."}, "notes": ["The cut isn't flat, but goes round some atoms.", "The cut breaks 32.2 Ba–O (2.68 to 3.03 Å) bonds per nm², for the two new faces together.", "The slab is bare and stoichiometric. A learned potential (PET-OMat) chose its cut and starting positions, from which r²SCAN relaxed it, with its middle held. A reconstruction may have been missed.", "The remaining notes are on the crystal's structure and ground state.", "In a wide-gap oxide of Ti, V, Nb, Ta, Mo or W, the gap in r²SCAN is typically 0 to 15% below the measured edge of absorption, by our tests."], "caution": "Some of these results are doubtful; see the notes after them.", "structure": {"cell": {"a": 7.31, "c": 11.895}, "sites": [["Ba", "4a", 0, 0, 0.25], ["Ba", "8h", 0.1799, 0.6799, 0], ["Ti", "4b", 0, 0.5, 0.25], ["O", "4c", 0, 0, 0], ["O", "16l", 0.1391, 0.6391, 0.3427]], "relaxed_in": "r²SCAN", "starting_structure": "a calculated one from the Materials Project", "slab": {"atoms": 90, "thickness_A": 18.3, "surface_cell": {"a": 7.31, "b": 11.89, "gamma": 90.0}}}, "values": {"surface_energy_J_per_m2": 0.66, "ionisation_energy_eV": 2.06, "electron_affinity_eV": -1.12, "ionisation_energy_hse06_eV": 2.64, "electron_affinity_hse06_eV": -1.53, "tensile_surface_stress_averaged_over_directions_N_per_m": 0.5, "outer_atoms_move_out_from_slab_middle_A": {"Ba": -0.36}}, "ground_state": {"method": "r²SCAN", "program": "dft", "energy_above_hull_meV_per_atom": 0, "magnetic_order": "none"}, "notes_on_the_results": {"notes": ["Relaxed in a learned potential, the crystal itself gains a little by distorting, which may have lowered this surface energy by up to 0.04 J/m².", "The slab's lowest empty level lies 1.5 eV below the crystal's conduction band. It isn't counted as a state of the face, since it is bound by under 0.7 eV, if at all, and so probably spreads into the vacuum."]}, "run_times": {"this_property": ["The learned potential PET-OMat, first guess at the structure, which DFT may not use (18 atoms): 10 s on 4 vCPUs (AMD EPYC).", "The learned potential PET-OMat, screening and relaxations of candidate slabs, 3 runs (at most 128 atoms): from 2.4 min (1 face) to 15 min (12 faces) on 16 vCPUs (AMD EPYC), summing to 22 min.", "r²SCAN relaxation in a fixed cell, 6 runs (6 k-points, cell with vacuum): from 31 s (54 atoms, 6 steps) to 1.7 min (108 atoms, 8 steps) on 16 vCPUs, summing to 6.9 min.", "r²SCAN single point, 9 runs: from 11 s (36 atoms, 24 k-points) to 49 s (108 atoms, 6 k-points, cell with vacuum) on 16 vCPUs (AMD EPYC), summing to 4.0 min.", "r²SCAN single point, 3 runs: from 14 s (18 atoms, 42 k-points) to 44 s (54 atoms, 4 k-points, cell with vacuum) on 4 vCPUs (AMD EPYC), summing to 80 s.", "r²SCAN single point with band energies, 3 runs (6 k-points, cell with vacuum): from 65 s (90 atoms, bands at 14 k-points) to 2.5 min (108 atoms, bands at 17 k-points) on 16 vCPUs (AMD EPYC), summing to 4.9 min.", "r²SCAN single point with band energies, 2 runs (18 atoms, bands at 1 k-point): 8 s (16 k-points) and 8 s (3×3×3 k-mesh) on 4 vCPUs (AMD EPYC).", "HSE06 single point with band energies (18 atoms, 16 k-points, bands at 2 k-points): 17 s on 16 vCPUs (AMD EPYC).", "HSE06 single point, 2 runs (54 atoms, 4 k-points, cell with vacuum): 37 to 76 min each on 16 vCPUs (AMD EPYC).", "HSE06 single point (72 atoms, 2 k-points, cell with vacuum): 14 min on 32 vCPUs (AMD EPYC).", "Together these used 48 vCPU-hours.", "These runs were for 3 cuts of its faces together."]}}